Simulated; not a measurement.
{"step": "CH3NHCH2* → CH3NHCH* + H*", "face": "Rh(111)", "about": "Part of a network of reactions for the thermal atomic layer deposition of Rh on itself. The slab was cut from the crystal at rev-vdW-DF2's lattice (a = 3.811 Å), and is 6.6 Å thick, with its lowest 50% of atoms held. In rev-vdW-DF2's tests of this slab with Cl, CO and an adatom, a finer k-mesh than the energies' moved an energy of adsorption by up to 0.01 eV (0.6%), a wider cell (where the site was the same) by 0.04 eV (2.1%), and more held layers by 0.06 eV (3.0%), where the percentages are of those energies' mean size. The clean slab has no moment in rev-vdW-DF2, but r²SCAN+rVV10 has a magnetic state that is 3 meV an atom lower, which isn't used.", "method": "Plane-wave PAW DFT in our DFT code. rev-vdW-DF2 made the structures and vibrations, from starts that learned potentials proposed, and r²SCAN+rVV10, optB88-vdW and RPBE are single points on those structures. optB88-vdW is close kin to rev-vdW-DF2, so their agreement shows little, and RPBE has no dispersion, so it binds large fragments too weakly. A star marks what is adsorbed. Each fragment is alone in its cell on a clean face, where a film that grows is crowded and rough. Energies are electronic, with no zero-point energy unless they say so. The slab is Rh64, with its lowest 32 atoms held, in a cell of 1.01 nm² by 25 Å, with a dipole correction. Its k-mesh is 2×2 shifted for structures and 3×3 shifted for energies, which are extrapolated from a Gaussian smearing of 0.2 eV. Each energy had a search for lower electronic states. rev-vdW-DF2's also tested for a magnet, and the other methods have spin only where it found one. Wavenumbers are with the slab held still, so by the reduced mass the stretch of a bond to one of its atoms is too low, by up to about half where that atom is much the lighter. Reactants and products are each at their lowest found, and apart, from runs that aren't among those timed here. Atoms count as bonded within 1.22 times the sum of their covalent radii plus 0.1 Å, and hollows of different stacking aren't told apart.", "search": "The learned potential PET-MAD began 18 scans and 40 guesses with the bonds half made, and refined the lowest, which it also tried at 24 other places. Another learned potential climbed from 32 copies of the lowest tops. DFT tried 1 of the lowest paths, and a lower one may exist. Moves between sites and conformers are taken to be faster than the step. One calculator jumped between all these structures, which is the likely cause of any warning on its trajectory's energy.", "known_errors": ["Against 15 barriers of small molecules on Ru, Rh, Ir and NiAl, derived from measurements (three are those of functionals that match molecular beams, one of them RPBE), the mean absolute error was 0.41 eV (46% of the mean size) in rev-vdW-DF2, 0.50 (55%) in r²SCAN+rVV10, 0.35 (39%) in optB88-vdW and 0.16 (18%) in RPBE. On average rev-vdW-DF2 put the 7 from the gas 0.56 eV (77%) too low, the 5 splittings on the surface 0.29 eV (31%) too low and the 3 recombinations 0.28 eV (22%) too high. In rev-vdW-DF2, 29 differences between them of over 0.2 eV (0.87 on average) were 58% off, and 86% had the right sign. So rev-vdW-DF2 missed our pass mark (0.2 eV and 25%, with differences under 50% off and 85% right in sign). RPBE met it. Trends between faces are barely tested. No measured case had a halogen, a precursor or a large ligand, or was on Mo or a silicide.", "A random 162 steps were searched again on PET-MAD alone, about three times as hard and from another seed. In rev-vdW-DF2 its top was over 0.1 eV lower (about 14% of a typical barrier) in 24, and that much higher in 11. Only 10 of the lower ones were converged saddles that lead to the products, and those were at most 0.5 eV lower.", "As a test of the program alone, VASP made r²SCAN+rVV10 single points on the same structures for 1099 steps of smaller fragments without spin. Its barriers differed from our DFT code's by a mean 0.004 eV (0.6% of their mean size), and by at most 0.03."], "outcome": "The top is a saddle that was converged on DFT's forces, with a negative curvature along its mode. DFT relaxations from its two sides gave the structures before and after it. Those could stop at 0.05 eV/Å, so either may be a shelf and no true minimum.", "top_above_the_reactants_eV": {"rev-vdW-DF2": 0.44, "r²SCAN+rVV10": 0.4, "optB88-vdW": 0.56, "RPBE": 0.57, "range": "0.17 eV, 35% of their mean size (0.16 eV without RPBE)"}, "reaction_energy_eV": {"rev-vdW-DF2": -0.15, "r²SCAN+rVV10": -0.22, "optB88-vdW": -0.04, "RPBE": -0.02, "range": "0.20 eV, 186% of their mean size (0.18 eV without RPBE)", "signs": "too near zero to tell"}, "rates": {"about": "By transition-state theory, at kT/h over the highest in free energy of the top and the two sides, with no tunnelling, diffusion or count of equivalent paths. Where two fragments meet, a constant is per site, and is to be multiplied by both coverages. The adsorbate's atoms vibrate harmonically on a rigid slab, with imaginary modes and those under 50 cm⁻¹ raised to that, which understates the entropy of what is loosely bound.", "°C": [200, 300, 400], "forward": {"rev-vdW-DF2_zero_point_change_to_the_top_eV": -0.16, "rev-vdW-DF2_prefactor_over_the_top_at_300_°C_per_s": "3.5e+12", "log10_rate_constant_per_s": {"rev-vdW-DF2": [9.4, 10.0, 10.5], "r²SCAN+rVV10": [9.9, 10.4, 10.8], "optB88-vdW": [8.2, 9.0, 9.6], "RPBE": [8.0, 8.9, 9.5], "range": [1.9, 1.5, 1.3], "range_without_RPBE": [1.7, 1.4, 1.2]}}, "backward": {"rev-vdW-DF2_zero_point_change_to_the_top_eV": 0.01, "rev-vdW-DF2_prefactor_over_the_top_at_300_°C_per_s": "1.1e+13", "log10_rate_constant_per_s": {"rev-vdW-DF2": [6.6, 7.8, 8.6], "r²SCAN+rVV10": [6.3, 7.5, 8.4], "optB88-vdW": [6.5, 7.7, 8.5], "RPBE": [6.5, 7.7, 8.5], "range": [0.3, 0.3, 0.2], "range_without_RPBE": [0.3, 0.3, 0.2]}}}, "in_rev-vdW-DF2": {"apart": {"CH3NHCH2*": "C to 1 Rh; N to 1 Rh", "CH3NHCH*": "C to 2 Rh; N to 1 Rh", "H*": "H to 3 Rh"}, "along_the_path": {"before": {"eV_against_the_top_on_the_structures_mesh": -0.42, "parting_C1–H2_Å": 1.1, "bonded": "C to 1 Rh; N to 1 Rh"}, "top": {"eV_against_the_top_on_the_structures_mesh": 0.0, "parting_C1–H2_Å": 1.55, "bonded": "C to 2 Rh; H to 1 Rh; N to 1 Rh"}, "after": {"eV_against_the_top_on_the_structures_mesh": -0.63, "parting_C1–H2_Å": 3.0, "bonded": "C to 2 Rh; H to 3 Rh; N to 1 Rh"}}, "at_the_top": {"bonds_to_the_slab_Å": {"C1–Rh(s)": [2.07, 2.08], "H2–Rh(s)": [1.62], "N4–Rh(s)": [2.12]}, "own_bonds_Å": {"C1–H3": 1.1, "C1–N4": 1.47, "N4–H5": 1.03, "N4–C6": 1.48, "C6–H7": 1.1, "C6–H8": 1.1, "C6–H9": 1.1}, "bader_charge_e": -0.03, "bader_charges_e": {"C1": 0.08, "H2": -0.0, "H3": 0.06, "N4": -0.94, "H5": 0.38, "C6": 0.3, "H7": 0.04, "H8": 0.01, "H9": 0.04}, "work_function_eV": {"clean": 5.43, "with_it": 4.36}, "d_band_centre_of_the_bonded_atoms_when_clean_eV": -1.77, "largest_move_of_a_slab_atom_Å": 0.14, "wavenumbers_cm-1": "790i 107 142 209 241 285 393 424 558 586 819 915 928 1033 1108 1113 1195 1353 1386 1425 1432 1881 2913 2915 2986 3040 3306", "structure_Å": "C1 0.00 0.00 1.68; H2 -1.13 -1.05 1.75; H3 -0.45 0.57 2.51; N4 1.21 -0.74 2.07; H5 0.97 -1.68 2.42; C6 2.09 -0.04 3.02; H7 3.00 -0.65 3.18; H8 1.57 0.12 3.98; H9 2.38 0.93 2.59; Rh(s) 0.41 1.28 0.10; Rh(s) -0.95 -1.04 0.14; Rh(s) 1.81 -1.06 0.06"}}, "run_times": ["a search for a fragment's poses with the learned potential PET-MAD (73 atoms): 625 s on 16 vCPUs (Intel Xeon).", "a search for a step's saddles with the learned potential PET-MAD (73 atoms): 420 s on 16 vCPUs (AMD EPYC).", "rev-vdW-DF2 search for a saddle and its ends in our DFT code, with the learned potential PET-MAD choosing the steps (73 atoms): 384 s on 16 vCPUs (AMD EPYC).", "rev-vdW-DF2 relaxation of a slab in our DFT code (64 atoms): 27 s on 16 vCPUs (AMD EPYC).", "rev-vdW-DF2 single point on a slab in our DFT code, with a search for lower electronic states, 3 runs (64 to 73 atoms): 18 to 778 s each on 16 vCPUs (AMD EPYC, Intel Xeon).", "r²SCAN+rVV10 single point on a slab in our DFT code, with a search for lower electronic states, 2 runs (64 to 73 atoms): 101 to 324 s each on 16 vCPUs (AMD EPYC).", "optB88-vdW single point on a slab in our DFT code, with a search for lower electronic states, 2 runs (64 to 73 atoms): 40 to 99 s each on 16 vCPUs (AMD EPYC, Intel Xeon).", "RPBE single point on a slab in our DFT code, with a search for lower electronic states, 2 runs (64 to 73 atoms): 29 to 39 s each on 16 vCPUs (AMD EPYC).", "searches for saddles and their ends with a learned potential, and not DFT (73 atoms): 19 s on one shared H100.", "rev-vdW-DF2 force constants of an adsorbate by finite differences in our DFT code, 2 runs (73 atoms): 374 to 606 s each on 16 vCPUs (AMD EPYC, Intel Xeon)."]}